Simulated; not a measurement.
{"title": "Later ligand exchange, on hydroxylated anatase TiO₂(001), with 4.7 terminal OH per nm²: first TiCl₄ binds at O–H and loses Cl as HCl; then the grafted group loses Cl as HCl to another O–H; and in this step the grafted group loses Cl as HCl to another O–H", "sort": "later ligand exchange", "process": "Steps of this sort occur in a precursor's half-cycle of atomic layer deposition. These molecules and this surface are one of many combinations that were calculated for comparison, and need not be a working process.", "equation": "O–H* + (O)₂TiCl₂* → (O)₃TiCl* + HCl", "notation": "A star marks what is bound to the surface. The atoms before a grafted atom count the surface's hydrogens that its ligands have taken, and it may be bonded to more.", "surface": "hydroxylated anatase TiO₂(001), with 4.7 terminal OH per nm², carrying the product of O–H* + TiCl₄ → O–TiCl₃* + HCl, and then of O–H* + O–TiCl₃* → (O)₂TiCl₂* + HCl. Its Ti atom is bonded to two O of the face's own", "molecules": ["TiCl₄, titanium tetrachloride", "HCl, hydrogen chloride"], "series": [{"series": "on several surfaces: first TiCl₄ binds at X–H and loses Cl as HCl; then the grafted group loses Cl as HCl to another X–H; and in this step the grafted group loses Cl as HCl to another X–H", "what_changes": "the surface", "here": "hydroxylated anatase TiO₂(001), with 4.7 terminal OH per nm²"}, {"series": "on hydroxylated anatase TiO₂(001), with 4.7 terminal OH per nm²: first TiL₄ binds at O–H and loses L as HL; then the grafted group loses L as HL to another O–H; and in this step the grafted group loses L as HL to another O–H", "what_changes": "the ligand L", "here": "Cl"}, {"series": "on hydroxylated anatase TiO₂(001), with 4.7 terminal OH per nm²: TiCl₄ loses one Cl after another, the first as it arrives from the gas", "what_changes": "the number of ligands already lost", "here": 2}], "method": {"slab": "The slab was cut from the bulk crystal, with 4 trilayers, of which the lowest 2 are held. Split water has opened every third row of its Ti–O–Ti bridges, at places that were sought with the learned potential PET-MAD and ranked in r²SCAN+rVV10. Its back has the same ending, which is held too. The cell has r²SCAN+rVV10's own lattice constants. The spacing of the opened rows is this cell's, and the slab leaves out the real clean face's reconstruction. One OH in six gives no hydrogen bond. For this record DFT relaxed all but the 63 held atoms of the slab's 127 (Ti₃₇H₁₀O₇₈Cl₂), in a periodic cell of 11.33 by 11.33 Å at 90° (1.28 nm²) that is 27.5 Å high.", "dft": "Plane-wave PAW DFT in our DFT code, with a cutoff of 540 eV (around which the plane waves fade out), a 2×2 mesh of k-points shifted from Γ by 0.5 and 0.5 of a step, Gaussian smearing of 0.01 eV and a dipole correction. Each gas is one molecule in a box, at the same cutoff. Structures were converged on r²SCAN+rVV10's own forces, to 0.03 eV/Å unless a doubt says otherwise, by our optimiser, in which a learned potential only chooses the next point. Each energy is then a single point with a search for lower electronic states, magnetic ones included. The values in HSE06-D3(BJ), rev-vdW-DF2, RPBE and ωB97M-V are such single points on r²SCAN+rVV10's structures, and not those methods' own minima or saddles. RPBE has no dispersion term, so can put a state that dispersion binds, as it does a large adsorbed molecule, far too high.", "search": "Paths were searched with the potential PET-MAD (PET-MAD-S 1.6, learned from r²SCAN without spin), with D3(BJ) added. From 20 choices of reacting atoms it relaxed 224 poses with the bonds half made, tried to climb from 32 of them to saddles, and drove the bonds from 20 other starts, and found 32 paths, repeats included. The choices were of these sorts: at an OH bonded to one Ti, with that group's own hydrogen; at an OH bonded to one Ti, with the proton of a neighbour, an OH bonded to one Ti; at an O atom bonded to three Ti, with the proton of a neighbour, an OH bonded to one Ti. A second learned potential made 162 further searches for saddles. 9 of the lowest paths were then tried in DFT. The record gives one that runs downhill from the gas if there is one, and otherwise the lowest, preferring those without side reactions. Each saddle has a negative curvature in DFT, and was followed down on both sides. A lower path, or another reaction altogether, may exist.", "zero_point_terms": "They are harmonic, from the vibrations of 8 atoms at and around the reacting bonds, with all the others held. Each is for r²SCAN+rVV10's own states, and needn't suit a method whose value is between others.", "warnings": "The optimiser's points go through the program's interface for dynamics, which can warn of a trajectory's energy whenever the search jumps to an unrelated structure. A real change of electronic state at a given structure shows against its single point, and is then listed as a doubt."}, "known_errors": ["This sort of step missed our check against measurements. Against 4 measured apparent activation energies, of silanes with silica's OH and of water with Al–CH₃, with zero-point terms added, r²SCAN+rVV10 was off by 0.27 eV on average (31% of their mean size), and too low in 2. On the same structures the error was 0.26 eV (30%) in HSE06-D3(BJ), 0.28 eV (33%) in rev-vdW-DF2, 0.48 eV (56%) in RPBE. Of 5 differences over 0.3 eV between those cases, r²SCAN+rVV10 had the right sign in 3, and was off by 0.45 eV (55%) on average. One reference was measured in supercritical CO₂, and one is our slope through two measured rates. No barrier of a metal precursor, or on a nitride, was checked. As a rough test of energies, one molecule's ligand exchanges in r²SCAN+rVV10 released this share of a whole cycle's measured heat, which includes the film's condensation: 72% for Al₂O₃.", "In 97 random steps of this kind, searched with one potential, a second search with twice the tries found a path more than 0.1 eV lower, or one with no barrier, in 16, where barriers averaged 0.9 eV. Three slower ones hadn't ended, and neither search can find a mechanism that wasn't among its routes.", "On our structures, mostly of non-metals, VASP's single points repeated 133 of r²SCAN+rVV10's barriers to 0.008 eV on average (1% of their mean size), and 159 reaction energies to 0.012 eV (1%). A finer k-mesh moved such values by under 0.01 eV on average (under 1%), and by 0.17 eV at most.", "Energies are electronic ones, extrapolated to no smearing, with no zero-point, thermal or entropy terms and no spin–orbit coupling. They hold for this slab and coverage, and the slab's size wasn't varied for this case."], "doubts": ["Some of these results are doubtful; see the notes after them."], "reacting_bonds": {"site_and_mechanism": "at an OH bonded to one Ti, with that group's own hydrogen", "bonds_to_form": ["H124–Cl126", "Ti125–O118"], "bonds_to_break": ["O118–H124"], "bonds_free_to_break_or_stay": ["Ti125–Cl126"]}, "outcome": "Two saddles were found on the path.", "values": [{"quantity": "barrier", "definition": "The energy of saddle 1 less that of the surface before the step. It's the path's largest rise from a minimum to a later saddle.", "eV": {"r²SCAN+rVV10": 1.04, "HSE06-D3(BJ)": 1.22, "rev-vdW-DF2": 1.04, "RPBE": 1.28, "ωB97M-V": 1.24}, "agreement": "The slab's 4 methods with dispersion span 0.20 eV, or 19% of r²SCAN+rVV10's value.", "zero_point_term_to_add_eV": {"r²SCAN+rVV10": 0.0}}, {"quantity": "reverse barrier, out of an earlier well", "definition": "The energy of saddle 1 less that of intermediate 1. It's the largest such rise on the way back from the path's end. Intermediate 1 comes before the step's own change is complete, and from the path's end back to it the largest rise is only 0.00 eV in r²SCAN+rVV10.", "eV": {"r²SCAN+rVV10": 0.52, "HSE06-D3(BJ)": 0.54, "rev-vdW-DF2": 0.47, "RPBE": 0.32, "ωB97M-V": 0.51}, "agreement": "The slab's 4 methods with dispersion span 0.07 eV, or 13% of r²SCAN+rVV10's value.", "zero_point_term_to_add_eV": {"r²SCAN+rVV10": -0.02}}, {"quantity": "reaction energy", "definition": "The energy of the products apart less that of the surface before the step. It's negative where the step releases energy. The surface after was relaxed from this path's end, and may not be in its lowest form.", "eV": {"r²SCAN+rVV10": 1.06, "HSE06-D3(BJ)": 1.22, "rev-vdW-DF2": 1.01, "RPBE": 0.92, "ωB97M-V": 1.06}, "agreement": "The slab's 4 methods with dispersion agree on the sign, and span 0.21 eV, or 20% of r²SCAN+rVV10's value. RPBE, without dispersion, has the same sign as r²SCAN+rVV10.", "zero_point_term_to_add_eV": {"r²SCAN+rVV10": -0.12}}, {"quantity": "reaction energy before anything leaves", "definition": "The energy of the path's end less that of the surface before the step.", "eV": {"r²SCAN+rVV10": 0.75, "HSE06-D3(BJ)": 0.91, "rev-vdW-DF2": 0.77, "RPBE": 1.1, "ωB97M-V": 0.84}, "agreement": "The slab's 4 methods with dispersion agree on the sign, and span 0.16 eV, or 21% of r²SCAN+rVV10's value. RPBE, without dispersion, has the same sign as r²SCAN+rVV10.", "zero_point_term_to_add_eV": {"r²SCAN+rVV10": -0.07}}, {"quantity": "desorption energy of what leaves", "definition": "The energy of the products apart less that of the path's end. It includes the surface's relaxation afterwards, and no barrier to it was searched for.", "eV": {"r²SCAN+rVV10": 0.31, "HSE06-D3(BJ)": 0.31, "rev-vdW-DF2": 0.25, "RPBE": -0.18, "ωB97M-V": 0.22}, "agreement": "The slab's 4 methods with dispersion agree on the sign, and span 0.09 eV, or 29% of r²SCAN+rVV10's value. RPBE, without dispersion, has the opposite sign to r²SCAN+rVV10.", "zero_point_term_to_add_eV": {"r²SCAN+rVV10": -0.05}}], "rate_constants": {"about": "log₁₀ of rates in s⁻¹ over one saddle at one site, by harmonic transition-state theory. Each takes its method's energies, and r²SCAN+rVV10's quantum vibrations of the atoms that the zero-point terms cover, with those under 50 cm⁻¹ raised to that. The spread is that of the methods with dispersion. It isn't the whole error, since tunnelling, other paths, anharmonic motion and the other atoms' entropy are left out. None is given where a barrier is too low for the theory, or from a molecule that the method binds by under 3kT. They haven't been checked against measurements, and aren't rates of growth or etching.", "tables": [{"of": "From the surface before the step over saddle 1.", "rates": [{"celsius": 100, "log10_per_second": {"r²SCAN+rVV10": -2.5, "HSE06-D3(BJ)": -4.9, "rev-vdW-DF2": -2.5, "RPBE": -5.7, "ωB97M-V": -5.1}, "spread_in_decades": 2.6}, {"celsius": 200, "log10_per_second": {"r²SCAN+rVV10": 0.4, "HSE06-D3(BJ)": -1.5, "rev-vdW-DF2": 0.4, "RPBE": -2.1, "ωB97M-V": -1.7}, "spread_in_decades": 2.1}, {"celsius": 300, "log10_per_second": {"r²SCAN+rVV10": 2.4, "HSE06-D3(BJ)": 0.8, "rev-vdW-DF2": 2.3, "RPBE": 0.3, "ωB97M-V": 0.6}, "spread_in_decades": 1.8}, {"celsius": 400, "log10_per_second": {"r²SCAN+rVV10": 3.7, "HSE06-D3(BJ)": 2.4, "rev-vdW-DF2": 3.7, "RPBE": 1.9, "ωB97M-V": 2.2}, "spread_in_decades": 1.5}]}, {"of": "Backwards from intermediate 1 over saddle 1.", "rates": [{"celsius": 100, "log10_per_second": {"r²SCAN+rVV10": 5.6, "HSE06-D3(BJ)": 5.4, "rev-vdW-DF2": 6.3, "RPBE": null, "ωB97M-V": 5.8}, "spread_in_decades": 0.9}, {"celsius": 200, "log10_per_second": {"r²SCAN+rVV10": 7.0, "HSE06-D3(BJ)": 6.9, "rev-vdW-DF2": 7.6, "RPBE": null, "ωB97M-V": 7.2}, "spread_in_decades": 0.7}, {"celsius": 300, "log10_per_second": {"r²SCAN+rVV10": 8.0, "HSE06-D3(BJ)": 7.9, "rev-vdW-DF2": 8.5, "RPBE": null, "ωB97M-V": 8.2}, "spread_in_decades": 0.6}, {"celsius": 400, "log10_per_second": {"r²SCAN+rVV10": 8.7, "HSE06-D3(BJ)": 8.6, "rev-vdW-DF2": 9.1, "RPBE": null, "ωB97M-V": 8.8}, "spread_in_decades": 0.5}]}]}, "notes": ["A separate search over sites and conformers found no product of this equation alone that lies more than 0.05 eV below this path's."], "states": {"about": "All of these are r²SCAN+rVV10's, unless a key names another method. An atom's number is its place in the cell, and a bonded neighbour is any atom within about 1.3 times the sum of the covalent radii, which at a saddle can be a mere contact. Energies count from the surface before the step, with any arriving gas far away. An imaginary wavenumber is from DFT's curvature along a direction that the optimiser's model gave, so its size is a lower limit. Stiff vibrations are the harmonic ones above 1300 cm⁻¹, of the atoms around the reacting bonds alone. A slab's gap and edges are those of the whole thin slab at its k-points, surface states and underside included, so they aren't the material's own. Those points omit Γ, so they can overstate even the slab's gap, and serve only to compare states. Where a molecule has no bound empty level, its LUMO is a state of its box. The dipole is the whole cell's, and is positive where its positive end is on top.", "in_order": [{"state": "the surface before the step", "is": "a minimum", "energy_eV": 0.0, "lengths_Å": {"H124–Cl126": 3.16, "Ti125–O118": 4.23, "O118–H124": 1.0, "Ti125–Cl126": 2.22}, "stiff_vibrations_per_cm": [3018], "bonded_neighbours_Å": {"O118": "H124 1.00, Ti104 1.74", "H124": "O118 1.00", "Ti125": "O116 1.76, O122 1.76, Cl127 2.22, Cl126 2.22", "Cl126": "Ti125 2.22"}, "bader_charges_e": {"O118": -1.13, "H124": 0.66, "Ti125": 2.17, "Cl126": -0.58}, "gap_eV": {"r²SCAN+rVV10": 3.08, "HSE06-D3(BJ)": 4.2}, "band_edges_from_the_vacuum_eV": {"r²SCAN+rVV10": {"highest_filled": -8.23, "lowest_empty": -5.15}, "HSE06-D3(BJ)": {"highest_filled": -8.99, "lowest_empty": -4.79}}, "dipole_e_Å": -0.17}, {"state": "the path's start", "is": "a minimum", "energy_eV": 0.0, "lengths_Å": {"H124–Cl126": 2.51, "Ti125–O118": 4.15, "O118–H124": 0.97, "Ti125–Cl126": 2.22}}, {"state": "saddle 1", "is": "a saddle", "energy_eV": 1.04, "lengths_Å": {"H124–Cl126": 1.94, "Ti125–O118": 2.18, "O118–H124": 1.01, "Ti125–Cl126": 2.88}, "angles_deg": {"O118–H124–Cl126": 141, "Ti125–Cl126–H124": 58, "H124–O118–Ti125": 95, "Cl126–Ti125–O118": 65}, "imaginary_wavenumber_per_cm": 60, "stiff_vibrations_per_cm": [2962], "bonded_neighbours_Å": {"O118": "H124 1.01, Ti104 1.86, Ti125 2.18", "H124": "O118 1.01", "Ti125": "O122 1.83, O116 1.83, O119 2.17, O118 2.18, Cl127 2.19, Cl126 2.88", "Cl126": "Ti125 2.88"}, "bader_charges_e": {"O118": -1.22, "H124": 0.61, "Ti125": 2.25, "Cl126": -0.66}, "gap_eV": {"r²SCAN+rVV10": 2.01, "HSE06-D3(BJ)": 2.91}, "dipole_e_Å": -0.49, "other_bonds_since_the_reactants": "O119–Ti125 formed"}, {"state": "intermediate 1", "is": "a minimum", "energy_eV": 0.51, "lengths_Å": {"H124–Cl126": 2.01, "Ti125–O118": 2.13, "O118–H124": 1.01, "Ti125–Cl126": 3.82}, "stiff_vibrations_per_cm": [2911], "bonded_neighbours_Å": {"O118": "H124 1.01, Ti104 1.89, Ti125 2.13", "H124": "O118 1.01", "Ti125": "O116 1.81, O122 1.82, O119 2.07, O118 2.13, Cl127 2.17", "Cl126": "none"}, "bader_charges_e": {"O118": -1.24, "H124": 0.61, "Ti125": 2.26, "Cl126": -0.66}, "gap_eV": {"r²SCAN+rVV10": 2.13, "HSE06-D3(BJ)": 3.05}, "dipole_e_Å": -0.57, "other_bonds_since_the_reactants": "O119–Ti125 formed"}, {"state": "saddle 2", "is": "a saddle", "energy_eV": 0.75, "lengths_Å": {"H124–Cl126": 1.39, "Ti125–O118": 1.99, "O118–H124": 1.48, "Ti125–Cl126": 3.77}, "angles_deg": {"O118–H124–Cl126": 169, "Ti125–Cl126–H124": 37, "H124–O118–Ti125": 105, "Cl126–Ti125–O118": 48}, "imaginary_wavenumber_per_cm": 101, "stiff_vibrations_per_cm": [1547], "bonded_neighbours_Å": {"O118": "Ti104 1.81, Ti125 1.99", "H124": "Cl126 1.39", "Ti125": "O122 1.82, O116 1.84, O118 1.99, O119 2.16, Cl127 2.18", "Cl126": "H124 1.39"}, "bader_charges_e": {"O118": -1.16, "H124": 0.45, "Ti125": 2.27, "Cl126": -0.49}, "gap_eV": {"r²SCAN+rVV10": 2.91, "HSE06-D3(BJ)": 3.96}, "dipole_e_Å": -0.3, "other_bonds_since_the_reactants": "O119–Ti125 formed"}, {"state": "the path's end", "is": "a minimum", "energy_eV": 0.75, "lengths_Å": {"H124–Cl126": 1.33, "Ti125–O118": 1.95, "O118–H124": 1.75, "Ti125–Cl126": 3.85}, "stiff_vibrations_per_cm": [2290], "bonded_neighbours_Å": {"O118": "Ti104 1.80, Ti125 1.95", "H124": "Cl126 1.33", "Ti125": "O122 1.82, O116 1.84, O118 1.95, O119 2.17, Cl127 2.19", "Cl126": "H124 1.33"}, "bader_charges_e": {"O118": -1.15, "H124": 0.4, "Ti125": 2.27, "Cl126": -0.4}, "gap_eV": {"r²SCAN+rVV10": 3.02, "HSE06-D3(BJ)": 4.13}, "dipole_e_Å": -0.2, "other_bonds_since_the_reactants": "O119–Ti125 formed"}, {"state": "the surface after the step", "is": "a minimum", "lengths_Å": {"Ti125–O118": 1.9}, "bonded_neighbours_Å": {"O118": "Ti104 1.77, Ti125 1.90", "Ti125": "O122 1.83, O116 1.86, O118 1.90, O119 2.19, Cl127 2.19"}, "bader_charges_e": {"O118": -1.11, "Ti125": 2.27}, "gap_eV": {"r²SCAN+rVV10": 3.03, "HSE06-D3(BJ)": 4.16}, "band_edges_from_the_vacuum_eV": {"r²SCAN+rVV10": {"highest_filled": -8.07, "lowest_empty": -5.04}, "HSE06-D3(BJ)": {"highest_filled": -8.84, "lowest_empty": -4.68}}, "dipole_e_Å": -0.09, "other_bonds_since_the_reactants": "O119–Ti125 formed"}, {"state": "the leaving gas", "is": "a molecule of HCl", "lengths_Å": {"H124–Cl126": 1.28}, "stiff_vibrations_per_cm": [2968], "bonded_neighbours_Å": {"H124": "Cl126 1.28", "Cl126": "H124 1.28"}, "bader_charges_e": {"H124": 0.29, "Cl126": -0.29}, "homo_lumo_gap_eV": {"r²SCAN+rVV10": 7.77, "HSE06-D3(BJ)": 8.29}}]}, "structures": {"about": "Positions in Å of the reacting groups and the atoms that hold them, with the vacuum along +z. The slab is periodic in its plane, so two bonded atoms may be printed a cell apart. The minima and saddles are r²SCAN+rVV10's.", "the path's start": "Ti104 7.55 1.39 15.51; O116 11.27 5.14 17.08; O118 7.54 2.46 17.00; O119 7.51 5.03 16.94; O122 11.37 2.38 17.03; H124 8.06 2.27 17.80; Ti125 11.32 3.74 18.14; Cl126 9.50 3.55 19.40; Cl127 13.15 3.89 19.40", "saddle 1": "Ti104 7.58 1.36 15.46; O116 10.80 5.05 16.92; O118 8.10 2.43 16.89; O119 8.10 5.02 16.90; O122 10.79 2.50 16.79; H124 7.48 2.64 17.65; Ti125 9.71 3.74 17.58; Cl126 7.35 3.76 19.23; Cl127 10.61 3.62 19.58", "saddle 2": "Ti104 7.58 1.42 15.49; O116 10.84 4.94 16.86; O118 8.06 2.58 16.80; O119 8.10 5.12 17.03; O122 10.84 2.39 16.84; H124 6.98 2.95 17.75; Ti125 9.64 3.65 17.36; Cl126 6.12 3.51 18.69; Cl127 9.65 3.59 19.54", "the path's end": "Ti104 7.60 1.42 15.49; O116 10.83 4.92 16.84; O118 8.07 2.59 16.77; O119 8.09 5.13 17.04; O122 10.84 2.36 16.85; H124 6.82 2.96 17.93; Ti125 9.62 3.62 17.35; Cl126 6.08 3.56 18.86; Cl127 9.62 3.57 19.54"}, "notes_on_the_results": {"doubts": ["The step draws O116 and O118, which are to hold Ti125, from 4.7 to 3.6 Å apart. Its energies include any strain of that, and may be far lower at a closer pair."]}, "run_times": ["search for the lowest product with the learned potential PET-MAD and D3(BJ), 3 runs (127 to 131 atoms): 516 to 958 s each on 16 vCPUs (AMD EPYC, Intel Xeon).", "first guesses at the step's saddles with the learned potential PET-MAD and D3(BJ), 3 runs (127 to 131 atoms): 364 to 1,105 s each on 16 vCPUs (AMD EPYC, Intel Xeon).", "relaxations with a learned potential, and not DFT, 3 runs (125 to 129 atoms): 12 to 53 s each on one shared H100.", "checks of the proposed structures with the learned potential PET-MAD and D3(BJ), 4 runs (127 to 131 atoms): 60 to 280 s each on 8 vCPUs (AMD EPYC, Intel Xeon).", "r²SCAN+rVV10 relaxation in our DFT code, with the learned potential PET-MAD choosing the steps, 16 runs (125 to 129 atoms): 73 to 328 s each on 16 vCPUs (AMD EPYC, Intel Xeon, Intel Xeon 6975P-C).", "r²SCAN+rVV10 single point in our DFT code, with a search for lower electronic states, 21 runs (125 to 129 atoms): 210 to 1,172 s each on 16 vCPUs (AMD EPYC, Intel Xeon, Intel Xeon 6975P-C).", "r²SCAN+rVV10 relaxation of a molecule in our DFT code, with the learned potential PET-MAD choosing the steps, 2 runs (2 to 5 atoms): 19 to 35 s each on 8 vCPUs (AMD EPYC, Intel Xeon).", "r²SCAN+rVV10 single point of a molecule in our DFT code, with a search for lower electronic states, 2 runs (2 to 5 atoms): 27 to 39 s each on 8 vCPUs (AMD EPYC, Intel Xeon).", "search for the step's paths with the learned potential PET-MAD and D3(BJ) (127 atoms): 9,156 s on 16 vCPUs (AMD EPYC).", "searches for saddles and their ends with a learned potential, and not DFT, 3 runs (127 atoms): 27 to 194 s each on one shared H100.", "turning groups about their bonds, with no energies: 2 s on 4 vCPUs (AMD EPYC).", "r²SCAN+rVV10 search for saddles and their ends in our DFT code, with the learned potential PET-MAD choosing the steps (127 atoms): 4,855 s on 16 vCPUs (Intel Xeon).", "rev-vdW-DF2 single point of a molecule in our DFT code, with a search for lower electronic states (2 atoms): 26 s on 8 vCPUs (Intel Xeon).", "RPBE single point of a molecule in our DFT code, with a search for lower electronic states (2 atoms): 12 s on 8 vCPUs (Intel Xeon).", "HSE06-D3(BJ) single point of a molecule in our DFT code, with a search for lower electronic states (2 atoms): 29 s on 8 vCPUs (Intel Xeon).", "ωB97M-V single point of a molecule in our DFT code, with a search for lower electronic states (2 atoms): 101 s on 8 vCPUs (Intel Xeon).", "rev-vdW-DF2 single point in our DFT code, with a search for lower electronic states, 2 runs (127 atoms): 134 to 189 s each on 16 vCPUs (AMD EPYC).", "RPBE single point in our DFT code, with a search for lower electronic states, 2 runs (127 atoms): 114 to 125 s each on 16 vCPUs (AMD EPYC).", "HSE06-D3(BJ) single point in our DFT code, with a search for lower electronic states, 2 runs (127 atoms): 35 s each on one H100.", "ωB97M-V single point in our DFT code, with a search for lower electronic states, 2 runs (127 atoms): 97 s each on one H100.", "rev-vdW-DF2 single points on 4 structures in our DFT code, with a search for lower electronic states (127 atoms): 657 s on 16 vCPUs (AMD EPYC).", "RPBE single points on 4 structures in our DFT code, with a search for lower electronic states (127 atoms): 650 s on 16 vCPUs (Intel Xeon).", "HSE06-D3(BJ) single points on 4 structures in our DFT code, with a search for lower electronic states (127 atoms): 141 s on one H100.", "ωB97M-V single points on 4 structures in our DFT code, with a search for lower electronic states (127 atoms): 400 s on one H100.", "r²SCAN+rVV10 force constants by finite differences in our DFT code, 6 runs (125 to 127 atoms): 915 to 3,731 s each on 16 vCPUs (AMD EPYC, Intel Xeon).", "r²SCAN+rVV10 force constants by finite differences in our DFT code (2 atoms): 67 s on 8 vCPUs (Intel Xeon)."]}